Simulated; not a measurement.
{"subject": "InGaZnO₄ with Ge on 11.1% of the Zn sites (1.4×10²¹ cm⁻³)", "series": ["Dopants on 11.1% of the Zn sites of InGaZnO₄ (1.4×10²¹ cm⁻³)", "Ge on Zn in InGaZnO₄"], "host": {"name": "InGaZnO₄", "space_group": "R3m", "conventional_vectors_ang": {"a": [-1.655, 2.867, 0.0], "b": [3.311, 0.0, 0.0], "c": [0.0, 0.0, -25.765]}, "about": "Its lattice was relaxed beforehand in our DFT code, with r²SCAN. It's a crystal with its Ga and Zn in separate layers. Real IGZO has those mixed, and in transistors is mostly amorphous.", "conduction_edge_at": "Γ", "valence_edge_at": "0.33 of the way from Γ to Z"}, "cell": {"about": "One neutral dopant in a periodic cell with the undoped lattice, so the dopants form an ordered array, all of them substitutional, with no pairs, clusters or compensating defects. It doesn't show whether so much can be dissolved, or how much of it would be active in a real sample. In particular, one neutral dopant can't form a negative DX centre by taking another's electron.", "formula": "Zn8In9Ga9O36Ge", "nearest_dopants_apart_ang": 9.9, "vectors_ang": [[-4.966, 8.601, 0.0], [9.932, 0.0, 0.0], [4.966, -0.956, -8.588]]}, "structure": {"method": "r²SCAN in VASP 6.6.1 (our patched build), on a k-mesh of 3×3×3, through Γ, with our own optimiser. PBEsol first relaxed 6 starts with no symmetry in a cell of 63 atoms: the dopant on its site, with its neighbours moved out or in, with a bond broken in either of two ways, and shaken. r²SCAN then relaxed the lowest few there, each with the symmetry that it nearly had, and the best once more with no symmetry and a bond stretched. That search was repeated in a cell of 28 atoms, where free electrons cost more, and its best form, if new, was tried too. A form with less symmetry is taken only if it's lower by about 0.03 eV. In r²SCAN, a dopant whose valence differs from the replaced atom's began with a moment, and unless one is given lost it, or was lower without it. A hybrid's own relaxation, which wasn't run, might trap a carrier that this leaves free.", "known_error": "The search can miss a lower form for a dopant with two or more spare electrons. ", "site": "Zn site, beside 4 O", "point_group": "m", "dopant's_move_ang": 0.01, "bonds_ang": ["O 1.809", "O 1.809", "O 1.810", "O 1.817"], "the_replaced_atom's_bonds_ang": ["O 1.969", "O 1.993", "O 1.993", "O 1.993"], "atoms_near_the_dopant_ang": ["Ge 0.000 0.000 0.000", "O 0.000 1.743 0.485", "O -1.507 -0.882 0.474", "O 1.507 -0.882 0.474", "O 0.000 0.006 -1.817", "O 0.000 -0.006 2.458", "Ga -1.645 -0.962 2.626", "Ga 1.645 -0.962 2.626", "Ga 0.000 1.897 2.640", "Zn -1.685 2.871 -0.002", "Zn 1.685 2.871 -0.002", "Zn 3.337 0.020 0.032", "Zn -3.337 0.020 0.032", "Zn 1.651 -2.916 0.001", "Zn -1.651 -2.916 0.001", "In -1.675 -0.974 -3.005", "In 1.675 -0.974 -3.005", "In 0.000 1.937 -3.091", "O 3.291 -0.003 -1.924", "O -3.291 -0.003 -1.924", "O -1.632 2.848 -1.961", "O 1.632 2.848 -1.961", "O 1.645 -2.876 -1.959", "O -1.645 -2.876 -1.959", "O 3.318 1.919 0.569", "O -3.318 1.919 0.569", "O 0.000 -3.839 0.563", "O 3.277 -0.031 2.444", "O -3.277 -0.031 2.444", "O -1.663 -2.835 2.435", "O 1.664 -2.835 2.435", "O 1.622 2.843 2.464", "O -1.622 2.843 2.464"], "other_forms": [{"energy_over_it_eV": 0.32, "site": "Zn site, beside 4 O", "point_group": "1", "keeps_the_site's_symmetry": false, "dopant's_move_ang": 0.15, "bonds_ang": ["O 1.966", "O 1.967", "O 1.968", "O 2.488"]}], "notes": ["This cell's shape keeps only a mirror of the crystal's symmetry."]}, "lattice_strain": {"method": "r²SCAN in VASP 6.6.1 (our patched build): the doped cell's stress, less the undoped cell's and corrected for the plane waves' cutoff and the forces left on its atoms, over the host's stiffness. This is the strain that would free the cell, to first order, averaged over the dopant's orientations. It includes the free carriers' own effect. The bands below are at the undoped lattice, and the gap's further change is the undoped host's under this strain, in r²SCAN.", "known_error": "Against measured lattices, for 17 dopants in Si, Ge, diamond, GaAs, GaSb and two oxides, the median error in the strain over the dopants' density was 0.25 Å³, or 9%, with every sign right, which passed our check. In those oxides, Nb's in SrTiO₃ was 1% too large, and Sn's in In₂O₃ 37% too small. It has no layered host.", "mean_linear_strain_percent": 0.368, "by_axis_percent": {"across c": 0.267, "along c": 0.569}, "linear_strain_over_the_dopants'_density_ang3": 2.7, "gap's_further_change_eV": -0.048}, "bands": {"method": "Each method is a self-consistent run in VASP 6.6.1 (our patched build) on the structure above, with a Gaussian smearing of 0.08 eV and no spin–orbit coupling. Our own script unfolds its orbitals by projecting them on the host's Bloch states. A doped cell's band edge is where most of the weight of the host's edge state has gone, so the dopant's own states may lie in the gap beyond it. Where the dopant splits degenerate states, an edge or valley is the mean of those that fold onto one k-point of the cell. Changes are from the same cell with no dopant, and an edge's own shift is against the mean potential at the cores of the host's atoms beyond the dopant's neighbours. A share on an atom is that of the weight within all the atoms' spheres. Carriers count as free where over half of their orbital (or 35%, if that gives a whole number of them) lies on the host's few states nearest the edge, or nearly all on its nearest dozen, and the edge itself holds some. Two filled orbitals that share one such state evenly count as one. The plane waves reach 430 eV, with the PAW files Ga_d_GW, Ge_d_GW, In_d_GW, O_GW and Zn_GW. The undoped host's Fermi surface for that many carriers comes from fine k-meshes of its primitive cell, in the same method, at 0 K, and gives the rigid bands' values. The unfolded band's shift and slope at 2 pairs of k-points then give the values with the dopant, and those with the same carriers in a uniform background in its place. Those points lie away from the array's Bragg planes, on HSE06's surface for the nearest of 0.5, 1, 2 or 3 carriers in the cell. An ordered array also slows an orbital just by mixing in the host's states that it folds nearby, as a random alloy wouldn't. So the slope is divided by that which the same mixture of up to 14 of the nearest would have in the rigid bands. The Fermi level and the edges keep the array's repulsion between those states, except among nearly level ones, whose mean is taken. The optical mass is ne²/ε₀ωp², with ωp unscreened, so a measured plasma edge lies lower by about √ε∞. It has no enhancement by phonons. None of these functionals has the carriers' dynamical screening, which narrows a real doped crystal's gap, and only the hybrid has part of their exchange. The absorption edge is the lowest vertical transition that the carriers don't block, whether or not it's allowed, with no excitons or band tails. The band that holds no carriers is taken to shift as its edge does. The array folds host states near the conduction edge onto each other, and the dopant's self-consistent potential mixes them. The scattering potential is the root-mean-square matrix element between those that first become nearly level, about 1.51 eV from the edge and 0.73 Å⁻¹ apart, times the cell's volume. Where a second band is nearly level at the same wavevector, the mean includes the element with it too, which may be zero by symmetry. In the Born approximation the rate of scattering between them goes as its square. It isn't a mobility, and says nothing of scattering between other states. It's left out where the dopant mixes them strongly with further levels.", "known_error": "The masses missed our check against measured plasma energies: for 10 pairs of host and dopant, HSE06's median error was 32%, and the meta-GGAs' 19 to 34%. In HSE06, Mo in In₂O₃ got no mass, and counts as a miss. P in Ge was within 1%, Sn in In₂O₃ about 10% too light, C in GaAs 45% too heavy, and Nb in SrTiO₃ 65% too light. Two labs' masses for Al in ZnO themselves differ by a factor of 1.8. The rise of the absorption edge, or of the Fermi level over the valence edge, missed our check: for 10 donors in oxides and GaN, HSE06's was always above the measured one, by a median of 0.24 eV, or 82%, and the meta-GGAs' by 0.23 to 0.29 eV. It had the right order in 39 of the 41 pairs of one lab's samples that differ by over 0.05 eV. The gap's narrowing by carriers missed our check: for Si in β-Ga₂O₃ and Zn in GaAs, HSE06 gave only about 12% of that inferred from measurements, and the meta-GGAs about 5%. In our tests on F in ZnO and Al in Si, a cutoff of 620 eV with finer grids moved the meta-GGAs' change of gap, Fermi level and mass by at most 1%. For Al in 54 atoms of Si, a finer k-mesh moved HSE06's by 3%, 1% and under 1%. The array's shape matters. For 147 dopants in two shapes of cell, scaled to one concentration, r²SCAN's change of gap differed by a median of 0.012 eV (28% of it), and for one in ten by over 0.04 eV, or more than its own size. Between two shapes of cell, for 120 donors and acceptors in r²SCAN, the dopant's effect on the Fermi level differed by a median of 0.006 eV (2% of its depth), and for one in ten by over 0.04 eV (9%). Its effect on the mass differed by under 4% of the mass for nine in ten. ", "HSE06, a screened hybrid": {"k_mesh": "2×2×2, shifted off Γ", "spin": "It was run without spin.", "outcome": "Each dopant gives 2 free electrons to the host's conduction band, or 2.7×10²¹ cm⁻³.", "undoped_gap_eV": 2.995, "gap_change_eV": -0.256, "conduction_edge": {"shift_eV": -0.412, "weight_kept_percent": 97, "on_the_dopant_percent": 2.4}, "valence_edge": {"shift_eV": -0.156, "weight_kept_percent": 64, "on_the_dopant_percent": 0.1, "split_between": [{"shift_eV": -0.602, "weight_percent": 9}, {"shift_eV": -0.156, "weight_percent": 64}]}, "free_electrons": {"with_the_dopant": {"fermi_level_above_the_conduction_edge_eV": 1.978, "fermi_level_above_the_valence_edge_eV": 4.716, "absorption_edge's_rise_eV": 1.724, "optical_mass_in_electron_masses": 0.566, "unscreened_plasma_energy_eV": 2.58}, "undoped_in_a_uniform_background": {"gap_change_eV": -0.2, "fermi_level_above_the_conduction_edge_eV": 2.001, "absorption_edge's_rise_eV": 1.803, "optical_mass_in_electron_masses": 0.591, "unscreened_plasma_energy_eV": 2.52}, "undoped_with_rigid_bands": {"fermi_level_above_the_conduction_edge_eV": 1.896, "absorption_edge's_rise_eV": 1.898, "optical_mass_in_electron_masses": 0.617, "optical_mass_by_axis": {"across c": 0.513}, "unscreened_plasma_energy_eV": 2.47, "states_at_the_fermi_level_per_eV_cm3": 3e+21}}, "band_at_the_fermi_surface": {"slope_over_the_undoped_band's": 1.09, "at_each_pair_of_k_points": [1.14, 1.05], "with_only_the_seven_nearest_put_down_to_the_array": 1.09, "with_the_array's_own_slowing": 1.04, "weight_kept_percent": 93, "on_the_dopant_percent": 2.8, "mostly_in_its_shell": "s", "on_the_replaced_atom_when_undoped_percent": 1.2}, "scattering_potential_for_electrons_eV_ang3": 81.0}, "r²SCAN, a meta-GGA": {"k_mesh": "5×5×5, through Γ", "spin": "It was run without spin.", "outcome": "Each dopant gives 2 free electrons to the host's conduction band, or 2.7×10²¹ cm⁻³.", "undoped_gap_eV": 1.749, "gap_change_eV": -0.026, "conduction_edge": {"shift_eV": -0.191, "weight_kept_percent": 97, "on_the_dopant_percent": 2.2}, "valence_edge": {"shift_eV": -0.165, "weight_kept_percent": 71, "on_the_dopant_percent": 0.1}, "free_electrons": {"with_the_dopant": {"fermi_level_above_the_conduction_edge_eV": 1.868, "fermi_level_above_the_valence_edge_eV": 3.591, "absorption_edge's_rise_eV": 1.845, "optical_mass_in_electron_masses": 0.608, "unscreened_plasma_energy_eV": 2.49}, "undoped_in_a_uniform_background": {"gap_change_eV": -0.001, "fermi_level_above_the_conduction_edge_eV": 1.888, "absorption_edge's_rise_eV": 1.889, "optical_mass_in_electron_masses": 0.63, "unscreened_plasma_energy_eV": 2.44}, "undoped_with_rigid_bands": {"fermi_level_above_the_conduction_edge_eV": 1.875, "absorption_edge's_rise_eV": 1.878, "optical_mass_in_electron_masses": 0.636, "optical_mass_by_axis": {"across c": 0.54}, "unscreened_plasma_energy_eV": 2.43, "states_at_the_fermi_level_per_eV_cm3": 3.1e+21}}, "band_at_the_fermi_surface": {"slope_over_the_undoped_band's": 1.05, "at_each_pair_of_k_points": [1.09, 1.01], "with_only_the_seven_nearest_put_down_to_the_array": 1.04, "with_the_array's_own_slowing": 1.0, "weight_kept_percent": 93, "on_the_dopant_percent": 2.8, "mostly_in_its_shell": "s", "on_the_replaced_atom_when_undoped_percent": 1.1}, "scattering_potential_for_electrons_eV_ang3": 62.0}, "TASK, a meta-GGA made for band gaps": {"k_mesh": "5×5×5, through Γ", "spin": "It was run without spin.", "outcome": "Each dopant gives 2 free electrons to the host's conduction band, or 2.7×10²¹ cm⁻³.", "undoped_gap_eV": 2.671, "gap_change_eV": -0.09, "conduction_edge": {"shift_eV": -0.265, "weight_kept_percent": 96, "on_the_dopant_percent": 2.7}, "valence_edge": {"shift_eV": -0.175, "weight_kept_percent": 73, "on_the_dopant_percent": 0.1}, "free_electrons": {"with_the_dopant": {"fermi_level_above_the_conduction_edge_eV": 1.785, "fermi_level_above_the_valence_edge_eV": 4.366, "absorption_edge's_rise_eV": 1.698, "optical_mass_in_electron_masses": 0.599, "unscreened_plasma_energy_eV": 2.51}, "undoped_in_a_uniform_background": {"gap_change_eV": -0.064, "fermi_level_above_the_conduction_edge_eV": 1.814, "absorption_edge's_rise_eV": 1.753, "optical_mass_in_electron_masses": 0.621, "unscreened_plasma_energy_eV": 2.46}, "undoped_with_rigid_bands": {"fermi_level_above_the_conduction_edge_eV": 1.793, "absorption_edge's_rise_eV": 1.796, "optical_mass_in_electron_masses": 0.636, "optical_mass_by_axis": {"across c": 0.53}, "unscreened_plasma_energy_eV": 2.43, "states_at_the_fermi_level_per_eV_cm3": 3.1e+21}}, "band_at_the_fermi_surface": {"slope_over_the_undoped_band's": 1.06, "at_each_pair_of_k_points": [1.12, 1.01], "with_only_the_seven_nearest_put_down_to_the_array": 1.06, "with_the_array's_own_slowing": 1.0, "weight_kept_percent": 92, "on_the_dopant_percent": 3.7, "mostly_in_its_shell": "s", "on_the_replaced_atom_when_undoped_percent": 1.1}, "scattering_potential_for_electrons_eV_ang3": 79.0}, "LAK, a meta-GGA made for gaps and bonding": {"k_mesh": "5×5×5, through Γ", "spin": "It was run without spin.", "outcome": "Each dopant gives 2 free electrons to the host's conduction band, or 2.7×10²¹ cm⁻³.", "undoped_gap_eV": 1.981, "gap_change_eV": -0.004, "conduction_edge": {"shift_eV": -0.171, "weight_kept_percent": 97, "on_the_dopant_percent": 2.3}, "valence_edge": {"shift_eV": -0.167, "weight_kept_percent": 72, "on_the_dopant_percent": 0.1}, "free_electrons": {"with_the_dopant": {"fermi_level_above_the_conduction_edge_eV": 1.838, "fermi_level_above_the_valence_edge_eV": 3.816, "absorption_edge's_rise_eV": 1.837, "optical_mass_in_electron_masses": 0.597, "unscreened_plasma_energy_eV": 2.51}, "undoped_in_a_uniform_background": {"gap_change_eV": 0.033, "fermi_level_above_the_conduction_edge_eV": 1.855, "absorption_edge's_rise_eV": 1.89, "optical_mass_in_electron_masses": 0.62, "unscreened_plasma_energy_eV": 2.46}, "undoped_with_rigid_bands": {"fermi_level_above_the_conduction_edge_eV": 1.848, "absorption_edge's_rise_eV": 1.85, "optical_mass_in_electron_masses": 0.624, "optical_mass_by_axis": {"across c": 0.535}, "unscreened_plasma_energy_eV": 2.45, "states_at_the_fermi_level_per_eV_cm3": 3.1e+21}}, "band_at_the_fermi_surface": {"slope_over_the_undoped_band's": 1.04, "at_each_pair_of_k_points": [1.09, 1.01], "with_only_the_seven_nearest_put_down_to_the_array": 1.04, "with_the_array's_own_slowing": 1.0, "weight_kept_percent": 93, "on_the_dopant_percent": 2.8, "mostly_in_its_shell": "s", "on_the_replaced_atom_when_undoped_percent": 1.2}, "scattering_potential_for_electrons_eV_ang3": 64.0}}, "run_times": ["PBEsol relaxation of a doped cell in VASP, 12 runs (28 to 63 atoms): 53 to 854 s each on 8 vCPUs (AMD EPYC, Intel Xeon).", "r²SCAN relaxation of a doped cell in VASP, 10 runs (28 to 63 atoms): 893 to 4,334 s each on 32 vCPUs (AMD EPYC, Intel Xeon).", "r²SCAN relaxation of a doped cell in VASP, 4 runs (28 atoms): 898 to 2,429 s each on 16 vCPUs (AMD EPYC, Intel Xeon).", "r²SCAN relaxation of a doped cell in VASP (28 atoms): 1,285 s on 8 vCPUs (AMD EPYC).", "r²SCAN bands of the doped cell in VASP (63 atoms): 2,770 s on 32 vCPUs (Intel Xeon).", "r²SCAN stress of the doped cell in VASP (63 atoms): 3,743 s on 32 vCPUs (AMD EPYC).", "r²SCAN stress of the undoped cell in VASP (63 atoms): 3,792 s on 32 vCPUs (AMD EPYC).", "r²SCAN bands of the undoped cell in VASP (63 atoms): 1,882 s on 32 vCPUs (AMD EPYC).", "r²SCAN bands of the undoped cell with carriers in a uniform background in VASP (63 atoms): 2,279 s on 32 vCPUs (AMD EPYC).", "TASK bands of the doped cell in VASP (63 atoms): 3,331 s on 32 vCPUs (AMD EPYC).", "TASK bands of the undoped cell in VASP (63 atoms): 5,241 s on 32 vCPUs (AMD EPYC).", "TASK bands of the undoped cell with carriers in a uniform background in VASP (63 atoms): 2,999 s on 32 vCPUs (AMD EPYC).", "LAK bands of the doped cell in VASP (63 atoms): 1,799 s on 32 vCPUs (AMD EPYC).", "LAK bands of the undoped cell in VASP (63 atoms): 2,930 s on 32 vCPUs (AMD EPYC).", "LAK bands of the undoped cell with carriers in a uniform background in VASP (63 atoms): 2,734 s on 32 vCPUs (AMD EPYC).", "HSE06 bands of the doped cell in VASP (63 atoms): 8,955 s on 32 vCPUs (AMD EPYC).", "HSE06 bands of the undoped cell in VASP (63 atoms): 8,267 s on 32 vCPUs (AMD EPYC).", "HSE06 bands of the undoped cell with carriers in a uniform background in VASP (63 atoms): 8,188 s on 32 vCPUs (Intel Xeon)."]}